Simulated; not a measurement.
{"formula": "LaPdGa4", "space_group": "Cmcm", "property": "electric field gradients and quadrupole couplings", "method": {"name": "r²SCAN", "program": "our DFT code", "known_error": "In our tests on 74 crystals, 83 quadrupole couplings of various elements lay typically 10% from the measured ones, and within 25% four times in five, though small ones can be far off."}, "notes": ["The gradients are for atoms at rest. Vzz is the tensor's principal value of largest size. A coupling is the size of eQVzz/h, for the isotope's tabulated quadrupole moment Q (Stone, IAEA, INDC(NDS)-0833, 2021). A site's number counts its element's sites in the structure's order.", "The gradient at Pd is what is left of large parts that cancel. In our repeats of gradients over 0.3 × 10²¹ V/m² that passed our other checks, our DFT code's and VASP's sizes differed by over a quarter at 3 of 36 sites of Pd and 12 of 55 of Pt."], "caution": "Some of these results are doubtful; see the notes after them.", "values": {"sites": {"La": {"Vzz_1e21_V_per_m2": 5.86, "asymmetry": 0.47, "isotope": "139La", "quadrupole_coupling_size_MHz": 29.2, "highest_NQR_line_MHz": 6.11}, "Pd": {"Vzz_1e21_V_per_m2": -1.36, "asymmetry": 0.89, "isotope": "105Pd", "quadrupole_coupling_size_MHz": 21.7, "highest_NQR_line_MHz": 5.84}, "Ga1": {"Vzz_1e21_V_per_m2": -5.15, "asymmetry": 0.93, "Vzz_axis": "at 29° to its shortest bond (to Ga)", "isotope": "69Ga", "quadrupole_coupling_size_MHz": 21.3, "highest_NQR_line_MHz": 12.1}, "Ga2": {"Vzz_1e21_V_per_m2": -9.27, "asymmetry": 0.4, "Vzz_axis": "along b (towards a neighbouring Pd)", "isotope": "69Ga", "quadrupole_coupling_size_MHz": 38.3, "highest_NQR_line_MHz": 19.7}, "Ga3": {"Vzz_1e21_V_per_m2": 5.64, "asymmetry": 1.0, "isotope": "69Ga", "quadrupole_coupling_size_MHz": 23.3, "highest_NQR_line_MHz": 13.5}}}, "structure": {"cell": {"a": 4.36, "b": 15.918, "c": 6.679}, "sites": [["La", "4c", 0, 0.3829, 0.25], ["Pd", "4c", 0, 0.7221, 0.25], ["Ga", "4a", 0, 0, 0], ["Ga", "4c", 0, 0.5687, 0.25], ["Ga", "8f", 0, 0.1808, 0.0544]], "relaxed_in": "r²SCAN", "starting_structure": "a calculated one from the Alexandria database"}, "ground_state": {"method": "r²SCAN", "program": "our DFT code", "energy_above_hull_meV_per_atom": 64, "magnetic_order": "none"}, "notes_on_the_results": {"notes": ["By Löwdin's projections, Ga1's p orbital along the axis of Vzz holds 0.72 electrons, and the two across it 0.61 each on average; Ga2's p orbital along the axis of Vzz holds 0.75 electrons, and the two across it 0.60 each on average; Ga3's p orbital along the axis of Vzz holds 0.63 electrons, and the two across it 0.75 each on average. These counts move charge from anions to cations, so they compare only between sites with like neighbours, and to about 0.03 electron. In our tests an imbalance of under 0.2 electron followed the gradient poorly.", "At La and Pd, a coarser mesh of k-points may change the gradient by up to a quarter, or by 0.04 × 10²¹ V/m² where it is small.", "Where the asymmetry is near 1, Vzz's sign and axis say little."]}, "run_times": {"this_property": ["Our DFT code, r²SCAN single point with electric field gradients, 2 runs (12 atoms): 12 s (384 k-points) and 21 s (800 k-points) on 16 vCPUs (AMD EPYC).", "Our DFT code, r²SCAN single point (12 atoms, 384 k-points): 16 s on 16 vCPUs (AMD EPYC).", "Together these used 13 vCPU-minutes."]}}